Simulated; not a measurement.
{"series": "Competing phases: rutile TiO₂ with n times 1 S for O, with its cations in a quasi-random order, stress-free", "what_changes": "the share", "about": "These values are gathered from the members' own records, and the series may have further members that aren't given here. A pair of members is compared in the methods that have both. The methods disagree on it if two put it in opposite orders, each by more than any stated margin, and it's otherwise too close to tell if one is within that margin. Signs are counted likewise. A percentage is null where the mean size is within the margin. Agreement between methods doesn't show that they're right.", "quantities": [{"quantity": "the anatase phase's energy over the rutile one's, in meV per formula unit", "methods_and_checks": [{"for": ["n = 0"], "about": "DFT in VASP at 0 K, in small ordered cells, from structures that the learned potential PET-MAD proposed. Each functional has its own relaxations, but for HSE06, which is on the r²SCAN+rVV10 structures. Of the checks against measurements that bear on such cells, r²SCAN+rVV10 passed none and missed 1, as the members' records say. Every method here puts undoped anatase, brookite and α-PbO₂-type TiO₂ below rutile, though all three are measured to lie above it."}, {"for": ["n = 1 in 16 formula units, Ti₁₆O₃₁S", "n = 1 in 8 formula units, Ti₈O₁₅S"], "about": "DFT in VASP at 0 K, in small ordered cells, from structures that the learned potential PET-MAD proposed. Each functional has its own relaxations, but for HSE06, which is on the r²SCAN+rVV10 structures. Of the checks against measurements that bear on such cells, r²SCAN+rVV10 passed none and missed 1, as the members' records say. A doped cell is one arrangement in one shape of cell, either of which can decide the sign of a change. Every method here puts undoped anatase, brookite and α-PbO₂-type TiO₂ below rutile, though all three are measured to lie above it."}], "members": [{"member": "n = 0", "r²SCAN+rVV10": -4.3, "PBEsol": -62.8, "LDA": -34.6, "HSE06": -91.3}, {"member": "n = 1 in 16 formula units, Ti₁₆O₃₁S", "r²SCAN+rVV10": 2.5, "PBEsol": -49.4, "LDA": -26.8, "HSE06": -78.9}, {"member": "n = 1 in 8 formula units, Ti₈O₁₅S", "r²SCAN+rVV10": -2.3, "PBEsol": -46.9, "LDA": -33.5, "HSE06": -67.7}], "agreement": {"margin": 1.5, "all methods": {"on_each_member's_sign": {"agree": 2, "disagree": 1}, "on_each_pair's_order": {"agree": 1, "disagree": 1, "too_close_to_tell": 1}}, "PBEsol against r²SCAN+rVV10": {"on_each_member's_sign": {"agree": 2, "disagree": 1}, "on_each_pair's_order": {"agree": 2, "disagree": 1}, "mean_difference": -51.7, "mean_absolute_difference_as_percent_of_the_mean_size": 1703.3, "mean_absolute_difference_in_changes_between_members_as_percent_of_their_mean_size": 204.4}, "LDA against r²SCAN+rVV10": {"on_each_member's_sign": {"agree": 2, "disagree": 1}, "on_each_pair's_order": {"agree": 2, "disagree": 0, "too_close_to_tell": 1}, "mean_difference": -30.3, "mean_absolute_difference_as_percent_of_the_mean_size": 997.8, "mean_absolute_difference_in_changes_between_members_as_percent_of_their_mean_size": 27.9}, "HSE06 against r²SCAN+rVV10": {"on_each_member's_sign": {"agree": 2, "disagree": 1}, "on_each_pair's_order": {"agree": 2, "disagree": 1}, "mean_difference": -77.9, "mean_absolute_difference_as_percent_of_the_mean_size": 2569.2, "mean_absolute_difference_in_changes_between_members_as_percent_of_their_mean_size": 317.6}}}, {"quantity": "the α-PbO₂-type phase's energy over the rutile one's, in meV per formula unit", "methods_and_checks": [{"for": ["n = 0"], "about": "DFT in VASP at 0 K, in small ordered cells, from structures that the learned potential PET-MAD proposed. Each functional has its own relaxations, but for HSE06, which is on the r²SCAN+rVV10 structures. Of the checks against measurements that bear on such cells, r²SCAN+rVV10 passed none and missed 1, as the members' records say. Every method here puts undoped anatase, brookite and α-PbO₂-type TiO₂ below rutile, though all three are measured to lie above it."}, {"for": ["n = 1 in 16 formula units, Ti₁₆O₃₁S", "n = 1 in 8 formula units, Ti₈O₁₅S"], "about": "DFT in VASP at 0 K, in small ordered cells, from structures that the learned potential PET-MAD proposed. Each functional has its own relaxations, but for HSE06, which is on the r²SCAN+rVV10 structures. Of the checks against measurements that bear on such cells, r²SCAN+rVV10 passed none and missed 1, as the members' records say. A doped cell is one arrangement in one shape of cell, either of which can decide the sign of a change. Every method here puts undoped anatase, brookite and α-PbO₂-type TiO₂ below rutile, though all three are measured to lie above it."}], "members": [{"member": "n = 0", "r²SCAN+rVV10": -26.6, "PBEsol": -22.4, "LDA": -28.5, "HSE06": -6.2}, {"member": "n = 1 in 16 formula units, Ti₁₆O₃₁S", "r²SCAN+rVV10": -14.0, "PBEsol": -9.7, "LDA": -18.6, "HSE06": 8.4}, {"member": "n = 1 in 8 formula units, Ti₈O₁₅S", "note": "The functionals end in different forms of the α-PbO₂-type cell, whose framework's bonds number 48 in r²SCAN+rVV10, 45 in PBEsol and 49 in the LDA.", "r²SCAN+rVV10": -24.3, "PBEsol": -20.5, "LDA": -32.3, "HSE06": -1.7}], "agreement": {"margin": 1.5, "all methods": {"on_each_member's_sign": {"agree": 2, "disagree": 1}, "on_each_pair's_order": {"agree": 2, "disagree": 1}}, "PBEsol against r²SCAN+rVV10": {"on_each_member's_sign": {"agree": 3, "disagree": 0}, "on_each_pair's_order": {"agree": 3, "disagree": 0}, "mean_difference": 4.1, "mean_absolute_difference_as_percent_of_the_mean_size": 19.0, "mean_absolute_difference_in_changes_between_members_as_percent_of_their_mean_size": 4.0}, "LDA against r²SCAN+rVV10": {"on_each_member's_sign": {"agree": 3, "disagree": 0}, "on_each_pair's_order": {"agree": 2, "disagree": 1}, "mean_difference": -4.83, "mean_absolute_difference_as_percent_of_the_mean_size": 22.3, "mean_absolute_difference_in_changes_between_members_as_percent_of_their_mean_size": 48.4}, "HSE06 against r²SCAN+rVV10": {"on_each_member's_sign": {"agree": 2, "disagree": 1}, "on_each_pair's_order": {"agree": 3, "disagree": 0}, "mean_difference": 21.8, "mean_absolute_difference_as_percent_of_the_mean_size": 100.8, "mean_absolute_difference_in_changes_between_members_as_percent_of_their_mean_size": 17.5}}}]}